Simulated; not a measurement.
{"formula": "YTa3O9", "space_group": "P1", "property": "effective masses", "method": {"name": "r²SCAN without spin–orbit coupling or phonons, as the bare bands' conductivity masses, averaged over each edge's carriers at 300 K", "program": "The DFT code and BoltzTraP2 26.3.1", "known_error": "We have no test on bands as narrow as its holes', whose masses depend strongly on the functional, and whose real carriers often hop as small polarons, while in our tests the electrons' masses of 12 semiconductors were 8% off HSE06's."}, "notes": ["A carrier's mass is the harmonic mean over directions.", "The distance to the next band is the least at one k-point, among the states within 0.1 eV of the edge.", "Spin–orbit coupling on its heavy atoms can change the masses markedly.", "Coordinates of k are in the reciprocal axes of the conventional cell.", "The remaining notes are on the crystal's structure and ground state.", "In a wide-gap oxide of Ti, V, Nb, Ta, Mo or W, the gap in r²SCAN is typically 0 to 15% below the measured edge of absorption, by our tests."], "caution": "The crystal's structure or ground state is in some doubt; see the notes after the results.", "structure": {"cell": {"a": 5.415, "b": 8.756, "c": 8.772, "alpha": 66.19, "beta": 72.02, "gamma": 71.57}, "sites": [["Y", "1a", 0, 0, 0], ["Y", "1a", 0.3421, 0.3256, 1.0008], ["Ta", "1a", 0.1089, 0.5557, 0.2487], ["Ta", "1a", 0.2785, 0.724, 0.7469], ["Ta", "1a", 0.4322, 0.8736, 0.2598], ["Ta", "1a", 0.5997, 0.0456, 0.7484], ["Ta", "1a", 0.7727, 0.2153, 0.2638], ["Ta", "1a", 0.9429, 0.3948, 0.7307], ["O", "1a", 0.1332, 0.5353, 0.7431], ["O", "1a", 0.0673, 0.0091, 0.2598], ["O", "1a", 0.1786, 0.6123, 0.9994], ["O", "1a", 0.238, 0.189, 0.739], ["O", "1a", 0.3239, 0.6844, 0.2572], ["O", "1a", 0.3759, 0.8032, 0.5004], ["O", "1a", 0.4893, 0.8535, 0.7583], ["O", "1a", 0.4542, 0.3811, 0.2174], ["O", "1a", 0.4352, 0.9721, 1.0018], ["O", "1a", 0.5906, 0.522, 0.7896], ["O", "1a", 0.5868, 0.0818, 0.1895], ["O", "1a", 0.6915, 0.1351, 0.5046], ["O", "1a", 0.7127, 0.206, 0.8135], ["O", "1a", 0.8184, 0.7601, 0.2082], ["O", "1a", 0.9471, 0.2728, 0.9987], ["O", "1a", 0.9603, 0.9005, 0.7839], ["O", "1a", 0.9826, 0.361, 0.2417], ["O", "1a", 0.9738, 0.469, 0.4933]], "relaxed_in": "r²SCAN", "starting_structure": "a calculated one from the Materials Project"}, "values": {"electron_mass_mₑ": 0.78, "electron_masses_by_direction_mₑ": {"along [1−10]": 0.51, "at 18° from a": 0.55, "normal to the ab plane": 12}, "electron_density_of_states_mass_mₑ": 1.3, "effective_density_of_conduction_states_at_300_K_per_cm3": 3.5e+19, "conduction_bottom_at": "Γ", "distance_to_the_next_conduction_band_eV": 0.07, "hole_mass_mₑ": 7.6, "hole_masses_by_direction_mₑ": {"at 16° from [10−1]": 5.8, "at 17° from the normal to the ac plane": 7.4, "at 21° from [101]": 12}, "hole_density_of_states_mass_mₑ": 12, "effective_density_of_valence_states_at_300_K_per_cm3": 1.1e+21, "valence_top_at": "zone-boundary point k = (0.5, 0.5, 0)", "distance_to_the_next_valence_band_eV": 0.04}, "ground_state": {"method": "r²SCAN", "program": "dft", "energy_above_hull_meV_per_atom": 46, "magnetic_order": "none"}, "notes_on_the_results": {"notes": ["The valence band comes within 0.02 eV of its top at Γ too.", "The remaining notes are on the crystal's structure and ground state.", "The crystal's relaxation moved far from the starting structure.", "Another structure of this formula, one from the Materials Project in space group P2_1/m, lies 45 meV per atom below the crystal."]}, "run_times": {"this_property": ["r²SCAN single point with band energies, 6 runs (26 atoms, 36 k-points): from 11 s (bands at 1 k-point) to 67 s (bands at 320 k-points) on 16 vCPUs (AMD EPYC), summing to 4.3 min.", "BoltzTraP2, band interpolation and Boltzmann transport (26 atoms, 10 bands, 631 irreducible k-points): 10 s on 4 vCPUs (AMD EPYC).", "Together these used 70 vCPU-minutes."]}}